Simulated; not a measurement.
{"what": "Decomposition of Al(EtCp)(CH3)2 in the gas", "formula": "AlC9H15", "abbreviations": {"EtCp": "ethylcyclopentadienyl, C7H9"}, "about": "The first step by which one uncharged molecule falls into two, in the gas, which competes with atomic layer deposition. Routes of several steps, chains of radicals, reactions between molecules and those on surfaces weren't searched, and any of them can be far faster. The molecule is a precursor, a co-reactant or a possible by-product of a cycle that deposits a conductor, and may never have been made. Formulas show which atoms are joined, and no multiple bonds.", "method": {"program": "Our DFT code, in Gaussian basis sets, with all electrons and scalar relativity (X2C), but for the values that are marked as in plane waves.", "search": "The learned potential OrbMol-v2 searched each species' shapes, conformers and spins. It also ranked the breaking of every bond outside a ring, and the usual eliminations, in which an atom or group moves through a ring of up to six to another that then leaves. It sought the saddles of up to six with low products. DFT followed the loss of each ligand from a metal, and what the potential found likeliest of the rest. Retro-ene steps, those that break two bonds of a ring, and most within one alkyl group weren't searched.", "structures": "The lowest few forms of each low spin, and the saddles, were relaxed in PBE0-D3(BJ), which also gave the harmonic vibrations. That used x2c-TZVPPall on C and H, and the energies' basis on other atoms.", "energies": "Single points on those structures, each with a search for lower electronic states, in x2c-TZVPPall (quadruple zeta from K on) with added diffuse functions, and with no counterpoise correction. Open shells are unrestricted, and so is a singlet where that lowers it. Each species has the spin that is lowest in ωB97M-V, which is the main method, and a saddle has the molecule's. ωB97M(2) is a double hybrid, which can fail badly for a partly filled d shell.", "CCSD(T)": "On restricted Hartree–Fock orbitals, in x2c-TZVPPall, plus MP2's change on going to x2c-QZVPPall with added diffuse functions. Hf to Hg instead have cc-pwCVTZ-PP and cc-pwCVQZ-PP, with core potentials. The valence is correlated, with any shells just under it. It isn't extrapolated to a complete basis.", "ωB97M-V in PySCF": "A repeat in a second code, PySCF, on the same structures, in def2-TZVPPD, which has core potentials beyond Kr and otherwise no relativity.", "plane_waves": "Four functionals that are used on metals' surfaces are shown for comparison, and enter no rate. They are PAW single points on the same structures and spins, with 10 Å or more between periodic images, and cutoffs centred on 510 or 570 eV. RPBE has no dispersion, and optB88-vdW is close kin to rev-vdW-DF2, so their agreement shows little.", "thermal_terms": "An ideal gas of rigid rotors with unscaled harmonic vibrations, in one conformer. The entropy of modes under about 100 cm⁻¹ is damped by Grimme's formula. All the methods share these terms, and the spin–orbit shift.", "charges_and_bond_orders": "Intrinsic charges come from our DFT code's own form of intrinsic atomic orbitals, and bond orders are Wiberg–Mayer indices in similar orbitals.", "rates": "A channel with a saddle has transition-state theory's rate, with no tunnelling. One without is a rough ceiling, as no path was calculated: the equilibrium constant, times the rate at which its products would rejoin at every collision of hard spheres 5 Å across. That ceiling and kT/h cap every channel. A barrier to rejoining, a change of spin or the need to line up can make the real rate lower by powers of ten. Each is then slowed to 100 Pa of N2 by Lindemann and Hinshelwood's formula, with strong collisions and harmonic states. They're forward rates alone, and an error of 10 kJ/mol changes one 8-fold at 300 °C. The shared entropies' error can be tenfold too, and isn't in the spread."}, "check_against_measurements": "A check on 9 measured activation energies (of β-hydride elimination from alkyls of B, Al and Ga, and of the decay of SiH4, Si2H6 and GeH4) missed its marks, as only 5 gave a saddle in PBE0. With ωB97M-V added for such saddles, 9 of the same cases give one, and ωB97M-V is off by a mean of 10 kJ/mol (6.3%), and most on Si2H6, whose saddle lies under its products. Its changes between like molecules are 83% off, and too few are clear for a verdict. On 36 measured main-group bond enthalpies (nearly all to H, halogens or alkyls, and none of them to Ga or In), ωB97M-V is off by a mean of 10 kJ/mol (3.1%), and passes the marks that were set beforehand. Against 5 measured rates of silanes' and aluminium alkyls' eliminations at high pressure, the rates were off by a mean factor of 18.1 in ωB97M-V, 19.8 in PBE0-D3(BJ) and 86.0 in r²SCAN-D4. As free-energy barriers, in ωB97M-V, 8 differences between them of over 0.2 eV (0.68 on average) were 29% off, and 100% had the right sign. So ωB97M-V missed our pass mark (tenfold, with differences under 50% off and 85% right in sign). No transition metal's rate was checked, nor the slowing at low pressure.", "searched": {"starts_of_the_molecule": 36, "channels_ranked_by_the_learned_potential": 25, "saddles_sought": 6, "saddles_that_it_found": 5}, "channels": [{"reaction": "Al(EtCp)(CH3)2 → AlH(CH3)2 + cyclo[C(CHCH3)CHCHCHCH]", "how": "H moves from C to Al, in a form in which a ligand has partly or wholly let go of the metal", "products_less_the_molecule": {"enthalpy_at_298_K_kJ_per_mol": {"ωB97M-V": 185.0, "PBE0-D3(BJ)": 189.1, "r²SCAN-D4": 179.4, "ωB97M(2)": 178.4, "CCSD(T)": 169.0, "ωB97M-V in PySCF": 185.9}, "agreement": "They agree on its sign, and span 20 kJ/mol, or 11% of ωB97M-V's.", "the_same_in_plane_waves": {"rev-vdW-DF2": 156.5, "r²SCAN+rVV10": 183.0, "optB88-vdW": 151.0, "RPBE": 116.7}, "PBE0-D3(BJ)_entropy_at_298_K_and_1_bar_J_per_mol_K": 179}, "saddle": {"notes": "It's the lowest of 16 tries with the learned potential, refined in PBE0-D3(BJ). Only the potential's own saddle, which lies close by, was followed downhill to both sides. At the saddle these bonds of the molecule are already open: Al–C (3.62 Å), Al–C (3.74 Å). So it may join an isomer of the molecule to a complex of the products. The opening's own barrier wasn't calculated, which makes the rate a ceiling for this route, and another molecule's saddle may be of another kind. In ωB97M-V's enthalpy it lies below the separate products.", "over_the_molecule": {"enthalpy_at_298_K_kJ_per_mol": {"ωB97M-V": 173.7, "PBE0-D3(BJ)": 163.3, "r²SCAN-D4": 148.8, "ωB97M(2)": 171.2, "CCSD(T)": 165.2, "ωB97M-V in PySCF": 174.1}, "agreement": "They agree on its sign, and span 25 kJ/mol, or 15% of ωB97M-V's.", "the_same_in_plane_waves": {"rev-vdW-DF2": 134.6, "r²SCAN+rVV10": 150.2, "optB88-vdW": 129.0, "RPBE": 138.4}, "PBE0-D3(BJ)_entropy_at_298_K_and_1_bar_J_per_mol_K": -12}, "in_PBE0-D3(BJ)": {"imaginary_wavenumber_cm⁻¹": 450, "breaking": [{"bond": "C–H", "length_Å": 1.879, "PBE0_order": 0.19}, {"bond": "Al–C", "length_Å": 2.3, "PBE0_order": 0.22}], "forming": [{"bond": "Al–H", "length_Å": 1.655, "PBE0_order": 0.58}], "atoms_Å": "Al 0.000 0.000 0.000; C -1.556 -0.781 -0.902; H -2.476 -0.276 -0.597; H -1.454 -0.651 -1.984; H -1.689 -1.850 -0.721; C 0.413 1.909 0.008; H 0.372 2.303 -1.012; H -0.325 2.449 0.608; H 1.400 2.133 0.415; C 0.651 -2.885 1.267; H 0.741 -3.481 2.180; H 1.330 -3.291 0.520; H -0.372 -2.984 0.908; C 0.992 -1.475 1.610; H 2.045 -1.254 1.741; H 1.328 -0.973 -0.169; C 0.101 -0.597 2.219; C -1.343 -0.733 2.370; H -1.948 -1.527 1.960; C -1.770 0.304 3.141; H -2.791 0.483 3.444; C -0.639 1.124 3.506; H -0.690 2.010 4.122; C 0.482 0.600 2.951; H 1.491 0.978 3.025"}}, "ceiling_on_the_forward_rate_at_300_°C": {"log10_per_s_in_100_Pa_of_N2": {"ωB97M-V": -3.1, "PBE0-D3(BJ)": -2.1, "r²SCAN-D4": -0.8, "ωB97M(2)": -2.9, "CCSD(T)": -2.3}, "in_ωB97M-V": {"at_high_pressure": {"log10_per_s": -3.1, "Arrhenius_energy_kJ_per_mol": 183, "log10_of_the_prefactor_per_s": 13.6}, "log10_of_the_share_of_10_Pa_of_this_reactant_that_this_step_alone_would_split_at_equilibrium": -1.6}}}, {"reaction": "Al(EtCp)(CH3)2 → Al(CH3)3 + cyclo[C(CH2)CHCHCHCH]", "how": "C moves from C to Al, in a form in which a ligand has partly or wholly let go of the metal", "products_less_the_molecule": {"enthalpy_at_298_K_kJ_per_mol": {"ωB97M-V": 158.0, "PBE0-D3(BJ)": 166.9, "r²SCAN-D4": 154.1, "ωB97M(2)": 153.9, "CCSD(T)": 142.4, "ωB97M-V in PySCF": 159.1}, "agreement": "They agree on its sign, and span 24 kJ/mol, or 15% of ωB97M-V's.", "the_same_in_plane_waves": {"rev-vdW-DF2": 138.4, "r²SCAN+rVV10": 158.5, "optB88-vdW": 131.5, "RPBE": 90.0}, "PBE0-D3(BJ)_entropy_at_298_K_and_1_bar_J_per_mol_K": 184}, "saddle": {"notes": "It's the lowest of 16 tries with the learned potential, refined in PBE0-D3(BJ). It was followed downhill to both sides in PBE0-D3(BJ). At the saddle these bonds of the molecule are already open: Al–C (3.61 Å), Al–C (3.36 Å). So it may join an isomer of the molecule to a complex of the products. The opening's own barrier wasn't calculated, which makes the rate a ceiling for this route, and another molecule's saddle may be of another kind.", "over_the_molecule": {"enthalpy_at_298_K_kJ_per_mol": {"ωB97M-V": 201.6, "PBE0-D3(BJ)": 189.4, "r²SCAN-D4": 168.0, "ωB97M(2)": 200.2, "CCSD(T)": 192.9, "ωB97M-V in PySCF": 202.0}, "agreement": "They agree on its sign, and span 34 kJ/mol, or 17% of ωB97M-V's.", "the_same_in_plane_waves": {"rev-vdW-DF2": 159.8, "r²SCAN+rVV10": 169.0, "optB88-vdW": 154.4, "RPBE": 160.7}, "PBE0-D3(BJ)_entropy_at_298_K_and_1_bar_J_per_mol_K": -14}, "in_PBE0-D3(BJ)": {"imaginary_wavenumber_cm⁻¹": 371, "breaking": [{"bond": "C–C", "length_Å": 2.177, "PBE0_order": 0.39}, {"bond": "Al–C", "length_Å": 2.52, "PBE0_order": 0.14}], "forming": [{"bond": "Al–C", "length_Å": 2.14, "PBE0_order": 0.39}], "atoms_Å": "Al 0.000 0.000 0.000; C 1.298 0.218 -1.454; H 0.858 -0.073 -2.413; H 1.623 1.257 -1.548; H 2.196 -0.392 -1.319; C -1.690 0.955 0.170; H -2.140 1.102 -0.817; H -2.415 0.430 0.795; H -1.525 1.939 0.615; C -0.547 -2.067 -0.094; H 0.080 -2.941 -0.240; H -0.876 -1.751 -1.097; H -1.429 -2.309 0.493; C 0.798 -1.505 1.524; H 0.269 -2.284 2.054; H 1.685 -1.831 0.995; C 0.773 -0.204 2.057; C -0.176 0.315 3.004; H -0.984 -0.254 3.442; C 0.117 1.634 3.214; H -0.413 2.302 3.878; C 1.233 1.999 2.401; H 1.696 2.975 2.374; C 1.643 0.901 1.685; H 2.511 0.828 1.046"}}, "ceiling_on_the_forward_rate_at_300_°C": {"log10_per_s_in_100_Pa_of_N2": {"ωB97M-V": -5.7, "PBE0-D3(BJ)": -4.6, "r²SCAN-D4": -2.6, "ωB97M(2)": -5.5, "CCSD(T)": -4.9}, "in_ωB97M-V": {"at_high_pressure": {"log10_per_s": -5.7, "Arrhenius_energy_kJ_per_mol": 212, "log10_of_the_prefactor_per_s": 13.7}, "log10_of_the_share_of_10_Pa_of_this_reactant_that_this_step_alone_would_split_at_equilibrium": -0.4}}}, {"reaction": "Al(EtCp)(CH3)2 → Al(cyclo[C(CH2CH2)CHCHCHCH])(CH3) + CH4", "how": "H moves from C to C through a ring of 6 atoms, and the bond between that C and Al breaks", "products_less_the_molecule": {"enthalpy_at_298_K_kJ_per_mol": {"ωB97M-V": 61.1, "PBE0-D3(BJ)": 61.7, "r²SCAN-D4": 61.4, "ωB97M(2)": 59.0, "CCSD(T)": 59.2, "ωB97M-V in PySCF": 61.0}, "agreement": "They agree on its sign, and span 3 kJ/mol, or 4% of ωB97M-V's.", "the_same_in_plane_waves": {"rev-vdW-DF2": 52.2, "r²SCAN+rVV10": 61.4, "optB88-vdW": 55.3, "RPBE": 33.1}, "PBE0-D3(BJ)_entropy_at_298_K_and_1_bar_J_per_mol_K": 114}, "saddle": {"notes": "It's the lowest of 16 tries with the learned potential, refined in PBE0-D3(BJ). Only the potential's own saddle, which lies close by, was followed downhill to both sides.", "over_the_molecule": {"enthalpy_at_298_K_kJ_per_mol": {"ωB97M-V": 212.6, "PBE0-D3(BJ)": 192.1, "r²SCAN-D4": 187.1, "ωB97M(2)": 214.5, "CCSD(T)": 212.1, "ωB97M-V in PySCF": 212.4}, "agreement": "They agree on its sign, and span 27 kJ/mol, or 13% of ωB97M-V's.", "the_same_in_plane_waves": {"rev-vdW-DF2": 179.5, "r²SCAN+rVV10": 186.4, "optB88-vdW": 184.5, "RPBE": 184.3}, "PBE0-D3(BJ)_entropy_at_298_K_and_1_bar_J_per_mol_K": -24}, "in_PBE0-D3(BJ)": {"imaginary_wavenumber_cm⁻¹": 1445, "breaking": [{"bond": "C–H", "length_Å": 1.532, "PBE0_order": 0.32}, {"bond": "Al–C", "length_Å": 2.172, "PBE0_order": 0.34}], "forming": [{"bond": "C–H", "length_Å": 1.425, "PBE0_order": 0.39}], "atoms_Å": "Al 0.000 0.000 0.000; C 1.327 -0.984 -1.410; H 1.453 -0.001 -1.882; H 2.332 -1.339 -1.176; H 0.871 -1.640 -2.153; C -1.613 0.500 -0.948; H -2.354 0.930 -0.274; H -2.055 -0.377 -1.428; H -1.406 1.237 -1.727; C 0.064 -1.837 1.117; H 0.440 -2.852 0.958; H -1.022 -1.934 1.235; H 0.729 -1.484 -0.218; C 0.679 -1.139 2.344; H 0.212 -1.455 3.281; H 1.742 -1.381 2.422; C 0.504 0.340 2.133; C -0.576 1.141 2.489; H -1.396 0.828 3.121; C -0.455 2.399 1.848; H -1.161 3.212 1.929; C 0.676 2.388 1.056; H 1.042 3.200 0.446; C 1.290 1.094 1.166; H 2.319 0.868 0.913"}}, "forward_rate_at_300_°C": {"log10_per_s_in_100_Pa_of_N2": {"ωB97M-V": -7.4, "PBE0-D3(BJ)": -5.5, "r²SCAN-D4": -5.1, "ωB97M(2)": -7.6, "CCSD(T)": -7.3}, "in_ωB97M-V": {"at_high_pressure": {"log10_per_s": -7.4, "Arrhenius_energy_kJ_per_mol": 220, "log10_of_the_prefactor_per_s": 12.6}, "log10_of_the_share_of_10_Pa_of_this_reactant_that_this_step_alone_would_split_at_equilibrium": 0.0}}}, {"reaction": "Al(EtCp)(CH3)2 → Al(cyclo[C(CH2)CHCHCHCH])(CH3)2 + CH3", "how": "a covalent bond breaks", "products_less_the_molecule": {"enthalpy_at_298_K_kJ_per_mol": {"ωB97M-V": 318.8, "PBE0-D3(BJ)": 304.2, "r²SCAN-D4": 274.8, "ωB97M(2)": 322.3, "CCSD(T)": 312.8, "ωB97M-V in PySCF": 319.3}, "agreement": "They agree on its sign, and span 48 kJ/mol, or 15% of ωB97M-V's.", "the_same_in_plane_waves": {"rev-vdW-DF2": 290.6, "r²SCAN+rVV10": 276.8, "optB88-vdW": 281.6, "RPBE": 255.1}, "PBE0-D3(BJ)_entropy_at_298_K_and_1_bar_J_per_mol_K": 162}, "ceiling_on_the_forward_rate_at_300_°C": {"log10_per_s_in_100_Pa_of_N2": {"ωB97M-V": -10.2, "PBE0-D3(BJ)": -8.9, "r²SCAN-D4": -6.2, "ωB97M(2)": -10.5, "CCSD(T)": -9.7}, "in_ωB97M-V": {"at_high_pressure": {"log10_per_s": -10.2, "Arrhenius_energy_kJ_per_mol": 324, "log10_of_the_prefactor_per_s": 19.3}, "log10_of_the_share_of_10_Pa_of_this_reactant_that_this_step_alone_would_split_at_equilibrium": -8.1}}}, {"reaction": "Al(EtCp)(CH3)2 → Al(CH3)2 + EtCp", "how": "a ligand leaves the metal", "products_less_the_molecule": {"enthalpy_at_298_K_kJ_per_mol": {"ωB97M-V": 339.9, "PBE0-D3(BJ)": 318.0, "r²SCAN-D4": 308.3, "ωB97M(2)": 336.1, "CCSD(T)": 328.5, "ωB97M-V in PySCF": 340.0}, "agreement": "They agree on its sign, and span 32 kJ/mol, or 9% of ωB97M-V's.", "the_same_in_plane_waves": {"rev-vdW-DF2": 302.0, "r²SCAN+rVV10": 311.0, "optB88-vdW": 298.6, "RPBE": 255.5}, "PBE0-D3(BJ)_entropy_at_298_K_and_1_bar_J_per_mol_K": 186}, "ceiling_on_the_forward_rate_at_300_°C": {"log10_per_s_in_100_Pa_of_N2": {"ωB97M-V": -11.3, "PBE0-D3(BJ)": -9.3, "r²SCAN-D4": -8.4, "ωB97M(2)": -10.9, "CCSD(T)": -10.2}, "in_ωB97M-V": {"at_high_pressure": {"log10_per_s": -11.3, "Arrhenius_energy_kJ_per_mol": 340, "log10_of_the_prefactor_per_s": 19.7}, "log10_of_the_share_of_10_Pa_of_this_reactant_that_this_step_alone_would_split_at_equilibrium": -8.5}}}, {"reaction": "Al(EtCp)(CH3)2 → Al(EtCp)(CH3) + CH3", "how": "a ligand leaves the metal", "products_less_the_molecule": {"enthalpy_at_298_K_kJ_per_mol": {"ωB97M-V": 334.2, "PBE0-D3(BJ)": 310.5, "r²SCAN-D4": 296.4, "ωB97M(2)": 328.7, "CCSD(T)": 321.2, "ωB97M-V in PySCF": 334.2}, "agreement": "They agree on its sign, and span 38 kJ/mol, or 11% of ωB97M-V's.", "the_same_in_plane_waves": {"rev-vdW-DF2": 304.5, "r²SCAN+rVV10": 296.4, "optB88-vdW": 303.8, "RPBE": 272.7}, "PBE0-D3(BJ)_entropy_at_298_K_and_1_bar_J_per_mol_K": 156}, "ceiling_on_the_forward_rate_at_300_°C": {"log10_per_s_in_100_Pa_of_N2": {"ωB97M-V": -12.1, "PBE0-D3(BJ)": -10.0, "r²SCAN-D4": -8.7, "ωB97M(2)": -11.6, "CCSD(T)": -11.0}, "in_ωB97M-V": {"at_high_pressure": {"log10_per_s": -12.1, "Arrhenius_energy_kJ_per_mol": 334, "log10_of_the_prefactor_per_s": 18.3}, "log10_of_the_share_of_10_Pa_of_this_reactant_that_this_step_alone_would_split_at_equilibrium": -9.1}}}, {"reaction": "Al(EtCp)(CH3)2 → Al(EtCp) + C2H6", "how": "an elimination", "products_less_the_molecule": {"enthalpy_at_298_K_kJ_per_mol": {"ωB97M-V": 51.3, "PBE0-D3(BJ)": 53.7, "r²SCAN-D4": 69.3, "ωB97M(2)": 43.1, "CCSD(T)": 48.3, "ωB97M-V in PySCF": 51.7}, "agreement": "They agree on its sign, and span 26 kJ/mol, or 51% of ωB97M-V's.", "the_same_in_plane_waves": {"rev-vdW-DF2": 38.9, "r²SCAN+rVV10": 69.2, "optB88-vdW": 44.1, "RPBE": 16.7}, "PBE0-D3(BJ)_entropy_at_298_K_and_1_bar_J_per_mol_K": 122}, "saddle": "In 24 tries the learned potential found no saddle that joins these, which doesn't show that there is none. It has no rate."}], "these_channels_together": {"conditions": "10 Pa of the vapour in 100 Pa of N2. In ωB97M-V at 300 °C the fastest is Al(EtCp)(CH3)2 → AlH(CH3)2 + cyclo[C(CHCH3)CHCHCHCH], which has only a ceiling. It's for single molecules, with no oligomer counted.", "fastest_of_them_at_300_°C": "the same in every method", "log10_of_the_ceiling_on_the_forward_rate_per_s": {"100 °C": {"ωB97M-V": -12.0, "PBE0-D3(BJ)": -10.5, "r²SCAN-D4": -8.5, "ωB97M(2)": -11.6, "CCSD(T)": -10.8}, "200 °C": {"ωB97M-V": -6.6, "PBE0-D3(BJ)": -5.5, "r²SCAN-D4": -3.9, "ωB97M(2)": -6.3, "CCSD(T)": -5.7}, "300 °C": {"ωB97M-V": -3.1, "PBE0-D3(BJ)": -2.1, "r²SCAN-D4": -0.8, "ωB97M(2)": -2.9, "CCSD(T)": -2.3}, "400 °C": {"ωB97M-V": -0.6, "PBE0-D3(BJ)": 0.2, "r²SCAN-D4": 1.4, "ωB97M(2)": -0.4, "CCSD(T)": 0.1}}, "spread_across_methods_in_powers_of_ten": {"100 °C": 3.5, "200 °C": 2.8, "300 °C": 2.3, "400 °C": 1.9}, "°C_at_which_the_ceiling_on_the_forward_rate_reaches_0.01_per_s": {"ωB97M-V": 340, "PBE0-D3(BJ)": 305, "r²SCAN-D4": 255, "ωB97M(2)": 330, "CCSD(T)": 310}, "°C_at_which_Al(EtCp)(CH3)2 → AlH(CH3)2 + cyclo[C(CHCH3)CHCHCHCH]_alone_would_split_1%_of_10_Pa_of_its_reactant_at_equilibrium": {"ωB97M-V": 275, "PBE0-D3(BJ)": 290, "r²SCAN-D4": 260, "ωB97M(2)": 255, "CCSD(T)": 230}}, "species": [{"species": "Al(EtCp)(CH3)2", "spin_in_ωB97M-V": "singlet", "in_PBE0-D3(BJ)": {"ligands": [{"ligand": "CH3", "count": 2, "distances_Å": {"Al–C": [1.97]}, "summed_bond_order": 0.79, "intrinsic_charge_e": -0.4}, {"ligand": "EtCp", "count": 1, "distances_Å": {"Al–C": [2.257, 2.27, 2.274, 2.322, 2.332]}, "summed_bond_order": 1.04, "intrinsic_charge_e": -0.35}], "centre's_charge_e": {"intrinsic": 1.16, "Bader": 2.33}, "dipole_moment_D": 1.29, "highest_filled_level_eV": -6.07, "orbital_gap_eV": 5.77, "zero_point_energy_kJ_per_mol": 554.9, "entropy_at_298_K_J_per_mol_K": 470, "atoms_Å": "Al 0.000 0.000 0.000; C -0.100 -0.912 -1.743; H -1.041 -0.657 -2.242; H 0.698 -0.545 -2.399; H -0.026 -2.001 -1.709; C -0.149 1.946 -0.277; H -1.012 2.174 -0.911; H -0.227 2.547 0.630; H 0.731 2.296 -0.829; C -2.755 1.146 2.293; H -2.673 1.451 1.248; H -3.354 1.893 2.816; H -3.306 0.204 2.327; C -1.382 1.010 2.932; H -0.876 1.979 2.930; H -1.502 0.738 3.987; C -0.492 0.002 2.280; C 0.901 0.099 2.137; H 1.502 0.945 2.436; C 1.375 -1.059 1.462; H 2.402 -1.272 1.207; C 0.269 -1.898 1.223; H 0.287 -2.835 0.691; C -0.890 -1.225 1.674; H -1.898 -1.605 1.616"}}, {"species": "Al(EtCp)(CH3)", "spin_in_ωB97M-V": "doublet", "in_PBE0-D3(BJ)": {"ligands": [{"ligand": "CH3", "count": 1, "distances_Å": {"Al–C": [1.997]}, "summed_bond_order": 0.84, "intrinsic_charge_e": -0.37}, {"ligand": "EtCp", "count": 1, "distances_Å": {"Al–C": [2.239, 2.26, 2.267, 2.36, 2.401]}, "summed_bond_order": 1.13, "intrinsic_charge_e": -0.33}], "centre's_charge_e": {"intrinsic": 0.7, "Bader": 1.55}, "atoms_Å": "Al 0.000 0.000 0.000; C -0.670 1.350 -1.310; H 0.148 1.710 -1.940; H -1.126 2.203 -0.804; H -1.424 0.889 -1.956; C 0.996 -2.313 3.283; H 2.052 -2.584 3.210; H 0.597 -2.778 4.185; H 0.933 -1.230 3.405; C 0.224 -2.767 2.057; H -0.838 -2.531 2.186; H 0.277 -3.857 1.971; C 0.699 -2.162 0.776; C 1.837 -1.364 0.579; H 2.544 -1.073 1.341; C 1.888 -0.962 -0.786; H 2.653 -0.351 -1.240; C 0.778 -1.527 -1.440; H 0.514 -1.393 -2.478; C 0.012 -2.218 -0.469; H -0.906 -2.757 -0.655"}}, {"species": "CH3", "spin_in_ωB97M-V": "doublet", "in_PBE0-D3(BJ)": {"bond_lengths_Å": {"C–H": [1.08]}, "atoms_Å": "C 0.000 0.000 0.000; H 0.208 0.568 0.894; H -0.318 -1.029 0.076; H 0.110 0.460 -0.970"}}, {"species": "Al(CH3)2", "spin_in_ωB97M-V": "doublet", "in_PBE0-D3(BJ)": {"ligands": [{"ligand": "CH3", "count": 2, "distances_Å": {"Al–C": [1.969]}, "summed_bond_order": 0.87, "intrinsic_charge_e": -0.38}], "centre's_charge_e": {"intrinsic": 0.76, "Bader": 1.49}, "atoms_Å": "Al 0.000 0.000 0.000; C 1.022 0.867 -1.443; H 1.653 1.657 -1.020; H 1.660 0.190 -2.011; H 0.329 1.350 -2.141; C -1.183 1.140 1.086; H -1.712 0.611 1.879; H -0.596 1.945 1.544; H -1.927 1.615 0.437"}}, {"species": "EtCp", "spin_in_ωB97M-V": "doublet", "in_PBE0-D3(BJ)": {"bond_lengths_Å": {"C–H": [1.08, 1.09, 1.1], "C–C": [1.35, 1.39, 1.4, 1.46, 1.48, 1.52]}, "atoms_Å": "C 0.000 0.000 0.000; H -0.843 0.594 -0.357; H 0.036 -0.917 -0.590; H 0.913 0.562 -0.199; C -0.134 -0.306 1.480; H -0.119 0.625 2.061; H 0.746 -0.861 1.832; C -1.345 -1.070 1.862; C -1.663 -1.466 3.232; H -1.051 -1.243 4.094; C -2.834 -2.144 3.212; H -3.352 -2.575 4.056; C -3.292 -2.197 1.829; H -4.203 -2.675 1.494; C -2.373 -1.539 1.029; H -2.433 -1.409 -0.040"}}, {"species": "Al(cyclo[C(CH2)CHCHCHCH])(CH3)2", "spin_in_ωB97M-V": "doublet", "in_PBE0-D3(BJ)": {"ligands": [{"ligand": "cyclo[C(CH2)CHCHCHCH]", "count": 1, "distances_Å": {"Al–C": [2.163, 2.194, 2.27]}, "summed_bond_order": 0.88, "intrinsic_charge_e": -0.38}, {"ligand": "CH3", "count": 2, "distances_Å": {"Al–C": [1.959]}, "summed_bond_order": 0.82, "intrinsic_charge_e": -0.38}], "centre's_charge_e": {"intrinsic": 1.14, "Bader": 2.3}, "atoms_Å": "Al 0.000 0.000 0.000; C -1.337 -0.566 -1.745; H -0.531 -0.981 -2.340; H -2.015 0.109 -2.251; C -1.747 -1.202 -0.560; C -0.856 -1.961 0.313; H -0.050 -2.590 -0.043; C -1.564 -2.172 1.520; H -1.207 -2.755 2.357; C -2.805 -1.516 1.448; H -3.534 -1.472 2.243; C -2.918 -0.907 0.213; H -3.721 -0.268 -0.123; C 1.821 -0.211 -0.689; H 1.933 -1.083 -1.339; H 2.530 -0.325 0.136; H 2.133 0.668 -1.260; C -0.577 1.455 1.162; H -0.843 2.344 0.584; H -1.446 1.179 1.762; H 0.227 1.745 1.845"}}, {"species": "AlH(CH3)2", "spin_in_ωB97M-V": "singlet", "in_PBE0-D3(BJ)": {"ligands": [{"ligand": "CH3", "count": 2, "distances_Å": {"Al–C": [1.953]}, "summed_bond_order": 0.84, "intrinsic_charge_e": -0.39}, {"ligand": "H", "count": 1, "distances_Å": {"Al–H": [1.594]}, "summed_bond_order": 0.9, "intrinsic_charge_e": -0.25}], "centre's_charge_e": {"intrinsic": 1.03, "Bader": 2.27}, "atoms_Å": "Al 0.000 0.000 0.000; C 1.886 -0.246 0.446; H 1.980 -0.956 1.276; H 2.354 0.683 0.782; H 2.473 -0.646 -0.384; C -0.869 -0.971 -1.455; H -1.599 -1.682 -1.053; H -0.172 -1.534 -2.079; H -1.434 -0.293 -2.103; H -0.877 0.999 0.879"}}, {"species": "cyclo[C(CHCH3)CHCHCHCH]", "spin_in_ωB97M-V": "singlet", "in_PBE0-D3(BJ)": {"bond_lengths_Å": {"C–H": [1.08, 1.09], "C–C": [1.34, 1.35, 1.46, 1.48]}, "atoms_Å": "C 0.000 0.000 0.000; H 0.924 0.584 -0.052; H 0.003 -0.569 0.928; H -0.818 0.726 0.040; C -0.133 -0.866 -1.195; H -0.143 -0.359 -2.157; C -0.243 -2.204 -1.204; C -0.375 -3.030 -2.403; H -0.398 -2.643 -3.411; C -0.459 -4.318 -2.015; H -0.565 -5.178 -2.662; C -0.385 -4.376 -0.557; H -0.427 -5.286 0.025; C -0.256 -3.124 -0.069; H -0.177 -2.843 0.970"}}, {"species": "Al(CH3)3", "spin_in_ωB97M-V": "singlet", "in_PBE0-D3(BJ)": {"ligands": [{"ligand": "CH3", "count": 3, "distances_Å": {"Al–C": [1.957]}, "summed_bond_order": 0.82, "intrinsic_charge_e": -0.4}], "centre's_charge_e": {"intrinsic": 1.19, "Bader": 2.3}, "atoms_Å": "Al 0.000 0.000 0.000; C 1.242 1.506 0.149; H 1.507 1.939 -0.818; H 0.848 2.304 0.784; H 2.178 1.176 0.615; C -0.112 -1.015 -1.670; H -1.014 -1.627 -1.740; H 0.743 -1.697 -1.751; H -0.070 -0.367 -2.551; C -1.093 -0.490 1.548; H -0.518 -0.456 2.479; H -1.914 0.225 1.673; H -1.542 -1.482 1.463"}}, {"species": "cyclo[C(CH2)CHCHCHCH]", "spin_in_ωB97M-V": "singlet", "in_PBE0-D3(BJ)": {"bond_lengths_Å": {"C–H": [1.08], "C–C": [1.34, 1.35, 1.47]}, "atoms_Å": "C 0.000 0.000 0.000; H 0.631 -0.708 0.524; H 0.177 0.136 -1.060; C -0.958 0.679 0.636; C -1.875 1.660 0.051; H -1.878 1.952 -0.988; C -2.681 2.106 1.033; H -3.470 2.838 0.933; C -2.323 1.437 2.288; H -2.811 1.609 3.237; C -1.302 0.590 2.058; H -0.804 -0.052 2.769"}}, {"species": "Al(cyclo[C(CH2CH2)CHCHCHCH])(CH3)", "spin_in_ωB97M-V": "singlet", "in_PBE0-D3(BJ)": {"ligands": [{"ligand": "cyclo[C(CH2CH2)CHCHCHCH]", "count": 1, "distances_Å": {"Al–C": [1.994, 2.132, 2.228, 2.228, 2.493, 2.494]}, "summed_bond_order": 1.71, "intrinsic_charge_e": -0.8}, {"ligand": "CH3", "count": 1, "distances_Å": {"Al–C": [1.95]}, "summed_bond_order": 0.84, "intrinsic_charge_e": -0.36}], "centre's_charge_e": {"intrinsic": 1.17, "Bader": 2.3}, "atoms_Å": "Al 0.000 0.000 0.000; C -0.308 1.739 0.925; H 0.043 2.634 0.405; H -1.333 1.947 1.243; C 0.613 1.368 2.132; H 0.064 1.372 3.076; H 1.446 2.065 2.235; C 1.115 -0.015 1.817; C 0.279 -1.163 1.879; H -0.570 -1.281 2.538; C 0.793 -2.148 0.987; H 0.382 -3.135 0.833; C 1.884 -1.601 0.321; H 2.474 -2.084 -0.443; C 2.065 -0.267 0.791; H 2.830 0.424 0.467; C -0.715 -0.642 -1.697; H -0.333 -1.623 -1.980; H -1.806 -0.703 -1.645; H -0.476 0.065 -2.497"}}, {"species": "CH4", "spin_in_ωB97M-V": "singlet", "in_PBE0-D3(BJ)": {"bond_lengths_Å": {"C–H": [1.09]}, "atoms_Å": "C 0.000 0.000 0.000; H 0.445 -0.873 -0.475; H -1.022 0.125 -0.354; H -0.004 -0.137 1.080; H 0.582 0.885 -0.251"}}, {"species": "Al(EtCp)", "spin_in_ωB97M-V": "singlet", "in_PBE0-D3(BJ)": {"ligands": [{"ligand": "EtCp", "count": 1, "distances_Å": {"Al–C": [2.329, 2.33, 2.33, 2.332, 2.348]}, "summed_bond_order": 1.25, "intrinsic_charge_e": -0.29}], "centre's_charge_e": {"intrinsic": 0.29, "Bader": 0.79}, "atoms_Å": "Al 0.000 0.000 0.000; C -3.925 2.677 0.397; H -4.827 2.798 -0.206; H -4.226 2.362 1.398; H -3.443 3.651 0.488; C -2.979 1.659 -0.232; H -3.492 0.700 -0.339; H -2.714 1.982 -1.242; C -1.736 1.473 0.575; C -1.555 0.562 1.642; H -2.282 -0.164 1.974; C -0.265 0.754 2.187; H 0.172 0.193 2.999; C 0.363 1.782 1.456; H 1.366 2.150 1.610; C -0.541 2.221 0.462; H -0.353 2.992 -0.270"}}, {"species": "C2H6", "spin_in_ωB97M-V": "singlet", "in_PBE0-D3(BJ)": {"bond_lengths_Å": {"C–H": [1.09], "C–C": [1.52]}, "atoms_Å": "C 0.000 0.000 0.000; H -0.835 0.075 -0.699; H 0.750 -0.650 -0.455; H 0.440 0.995 0.092; C -0.451 -0.534 1.348; H -0.893 -1.528 1.256; H -1.201 0.117 1.803; H 0.384 -0.609 2.047"}}], "relaxed_again_in_plane_waves": {"method": "From the same search, relaxed in rev-vdW-DF2 with the spin held, and with vibrations by finite differences. Its entropy is harmonic, at 1 bar, with softer modes raised to 50 cm⁻¹.", "species": [{"species": "Al(EtCp)(CH3)2", "in_rev-vdW-DF2": {"spin": "singlet", "entropy_at_298_K_J_per_mol_K": 488, "wavenumbers_cm⁻¹_(imaginary_as_negative)": "22 38 56 65 82 148 157 177 206 216 219 295 407 415 554 578 589 596 615 616 660 681 724 744 754 782 827 832 843 897 972 1016 1019 1047 1055 1069 1186 1188 1200 1228 1250 1310 1341 1355 1363 1399 1401 1402 1408 1411 1433 1449 1458 1507 2912 2924 2931 2932 2943 2987 2989 3004 3006 3015 3042 3104 3111 3122 3131"}}]}, "run_times": ["search over shapes, conformers and spins, with the learned potential OrbMol-v2 (25 atoms): 182 s on 16 vCPUs (AMD EPYC).", "rev-vdW-DF2 relaxations and vibrations in plane waves, in our DFT code (25 atoms): 2,754 s on 8 vCPUs (AMD EPYC).", "single points in four functionals in plane waves, in our DFT code, in which at least one calculation stopped for want of memory, 2 runs (25 atoms): 60 to 104 s each on 8 vCPUs (AMD EPYC).", "single points in four functionals in plane waves, in our DFT code, 2 runs (25 atoms): 88 to 126 s each on 16 vCPUs (AMD EPYC).", "PBE0-D3(BJ) relaxations and vibrations, in our DFT code, 6 runs (16 to 25 atoms): 66 to 567 s each on 8 vCPUs (AMD EPYC).", "single points in four functionals, with PBE0's charges and bond orders, in our DFT code, 9 runs (16 to 25 atoms): 60 to 202 s each on 8 vCPUs (AMD EPYC).", "survey of the ways to fall apart, with the learned potential OrbMol-v2 (25 atoms): 57 s on 16 vCPUs (Intel Xeon).", "CCSD(T) in a triple-zeta basis, and MP2 in a quadruple-zeta one, in our DFT code, 6 runs (21 to 25 atoms): 354 to 1,769 s each on 32 vCPUs (AMD EPYC).", "search over shapes, conformers and spins, with the learned potential OrbMol-v2, 13 runs (4 to 21 atoms): 13 to 170 s each on 4 vCPUs (AMD EPYC, Intel Xeon).", "single points in four functionals in plane waves, in our DFT code, 16 runs (4 to 25 atoms): 52 to 483 s each on 8 vCPUs (AMD EPYC).", "PBE0-D3(BJ) relaxations and vibrations, in our DFT code, 8 runs (4 to 15 atoms): 8 to 74 s each on 4 vCPUs (AMD EPYC).", "single points in four functionals, with PBE0's charges and bond orders, in our DFT code, 8 runs (4 to 15 atoms): 8 to 56 s each on 4 vCPUs (AMD EPYC).", "CCSD(T) in a triple-zeta basis, and MP2 in a quadruple-zeta one, in our DFT code, 3 runs (4 to 8 atoms): 4 to 8 s each on 4 vCPUs (AMD EPYC).", "CCSD(T) in a triple-zeta basis, and MP2 in a quadruple-zeta one, in our DFT code, 2 runs (9 to 10 atoms): 9 to 23 s each on 8 vCPUs (AMD EPYC).", "CCSD(T) in a triple-zeta basis, and MP2 in a quadruple-zeta one, in our DFT code, 6 runs (12 to 20 atoms): 14 to 442 s each on 16 vCPUs (AMD EPYC).", "search for a saddle point, with the learned potential OrbMol-v2, 6 runs (25 atoms): 212 to 503 s each on 16 vCPUs (AMD EPYC, Intel Xeon).", "PBE0-D3(BJ) saddle search and vibrations, in our DFT code, 3 runs (25 atoms): 220 to 593 s each on 8 vCPUs (AMD EPYC)."]}